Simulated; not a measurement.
{"material": "amorphous Sb₂₃Si₆Te₆₀S₁₁", "family": "selector and phase-change alloys", "design": {"base": "Te", "second": "Sb", "second_percent": 23, "third": "Si", "third_percent": 6, "fourth": "S", "fourth_percent": 11}, "nominal_atomic_percent": {"S": 11.0, "Sb": 23.0, "Si": 6.0, "Te": 60.0}, "method": "One cell of this glass, which learned potentials quenched from the melt and DFT then relaxed. One cell's values scatter about the glass's. The melts were cooled under a load, which was chosen to bring six trial glasses near their measured densities. So fast a quench leaves more disorder than a real glass has, and the composition may really crystallise or unmix. The cells were relaxed in r²SCAN+rVV10 at one k-point, without spin, first by VASP and then more tightly by our DFT code, which moved this cell's atoms by up to 0.87 Å. The density, the neighbours, the spectrum and HSE06's levels are our DFT code's, of the cells as it left them. The moduli, the formation energy and any dielectric constant are VASP's, of the cells as VASP had left them. A cell counts as relaxed if no force is over 0.15 eV/Å. A learned potential proposes how the ions follow a strain or a field, and directions in which it slides are pinned. That can leave one cell's modulus a fifth too high. The moduli are Voigt's averages, an upper bound. Neighbours are counted within 0.4 Å of the sum of their covalent radii but not across four-membered rings, and their means are over the atoms. The mean bond length averages each kind of bond's median. The formation energy is from the elements' crystals and molecules, whose runs had their own cutoff and k-meshes, with no correction. The electrons' responses are plain r²SCAN's. The spectrum is our DFT code's, of independent electrons on a 2×2×2 mesh, with the empty bands raised by HSE06's shift. Tauc's line is fitted where α is 100,000 to 400,000 per cm. The index is at 1550 nm, from that spectrum alone. The index leaves out the defects' absorption, below the Tauc gap or under 0.25 eV in r²SCAN. From that cut up to the foot of the range of Tauc's fit, or to 0.2 eV above the cut if that is higher, ε₂ is capped by a curve of Tauc's form, (1 − cut/E)², which is scaled to meet the spectrum there, so that ε₂ falls to zero with no step. That shape is a choice. The cut, and the share of ε₂ that the cap keeps, are the whole glass's. A nearly gapless cell's index can be a fifth from the others'. In plain r²SCAN this cell's gap is 0.62 eV at Γ, but 0.51 eV on the spectrum's mesh, so a gap at Γ overstates its band gap.", "check_against_measurements": {"summary": "Against measurements on chalcogenide films and glasses, this method's mean error, and its root-mean-square error in a change, were: density 3% low and 4% (32 cases, and 1 with no value); Young's modulus 14% low and 20% (32 cases); index 7% high and 11% (18 cases); dielectric constant κ 4% high and 24% (8 cases, and 2 with no value); Tauc gap 22% low and 29% (27 cases). Over amorphous materials of all sorts, they were 1% high and 2% for 50 bond lengths, and 1% high and 13% for 53 coordination numbers. Between like materials the Tauc gap did no better than predicting no change. There were too few cases to judge dielectric constant κ. No formation energy or thermal conductivity was compared. The check didn't have the cap on the spectrum, or our DFT code's relaxation, spectra and levels, so the errors with those are untested.", "properties": {"density": {"bar": "met", "least_change_taken_as_resolved": "10%"}, "Young's modulus": {"bar": "missed, with an error in a change of 20%, against a bar of 13% and 44% for predicting no change", "least_change_taken_as_resolved": "22%"}, "refractive index": {"bar": "missed, with an error in a change of 11%, against a bar of 3.5% and 22% for predicting no change", "least_change_taken_as_resolved": "13%"}, "mean bond length": {"bar": "missed, with an error in a change of 2.7% among films, against a bar of 2% and 22% for predicting no change", "least_change_taken_as_resolved": "4%"}, "mean coordination number": {"bar": "missed, with an error in a change of 13% (15% among films), against a bar of 10% and 69% for predicting no change", "least_change_taken_as_resolved": "17%"}}, "failed": {"Tauc gap, between like materials": "an error in a change of 29%, against a bar of 9% and 24% for predicting no change"}}, "atoms_in_the_cell": {"S": 11, "Sb": 24, "Si": 6, "Te": 61}, "density_g_per_cm3": 5.257, "youngs_modulus_gpa": null, "mean_coordination": 2.49, "mean_bond_length_angstrom": 2.725, "formation_energy_ev_per_atom": -0.053, "refractive_index": 3.931, "tauc_gap_ev": 0.892, "bulk_modulus_gpa": null, "shear_modulus_gpa": null, "electronic_dielectric_constant": 16.275, "hse06_gap_between_levels_at_gamma_ev": 0.921, "failures": [], "structure_from_the_learned_potential": {"cubic_cell_side_angstrom": 15.037, "positions_angstrom": {"S": [[3.45, 13.365, 1.137], [5.249, 10.444, 1.624], [2.536, 10.767, 14.233], [8.816, 1.119, 2.181], [4.416, 0.73, 14.06], [9.337, 3.479, 12.237], [10.836, 2.854, 0.278], [7.418, 6.754, 10.709], [7.263, 3.503, 0.622], [6.287, 9.775, 10.435], [3.933, 2.922, 8.78]], "Sb": [[12.326, 12.33, 13.805], [12.627, 11.563, 9.358], [14.932, 9.635, 12.455], [4.902, 1.906, 6.679], [13.69, 1.667, 2.344], [4.285, 1.499, 11.726], [13.131, 6.211, 7.826], [6.821, 10.172, 14.713], [10.764, 3.117, 10.079], [11.101, 9.642, 4.076], [1.13, 9.617, 8.319], [1.047, 4.967, 1.974], [1.93, 2.048, 14.923], [9.025, 6.73, 13.729], [0.453, 3.182, 8.421], [9.092, 6.132, 7.947], [5.731, 4.492, 9.334], [10.645, 13.639, 4.098], [3.23, 5.478, 12.872], [3.22, 6.921, 6.415], [6.691, 14.042, 0.185], [3.151, 13.276, 13.677], [8.814, 13.829, 8.013], [13.893, 12.335, 5.247]], "Si": [[8.194, 8.763, 10.47], [3.338, 11.237, 1.088], [7.164, 2.493, 2.54], [8.85, 2.086, 0.257], [5.591, 7.882, 11.187], [11.114, 3.699, 13.35]], "Te": [[9.684, 12.349, 10.637], [0.472, 7.52, 0.83], [8.948, 12.195, 0.658], [13.26, 8.91, 10.303], [3.036, 7.274, 3.552], [8.276, 0.508, 13.434], [8.67, 0.481, 5.523], [7.236, 11.865, 6.744], [2.433, 0.544, 6.639], [5.626, 6.776, 2.738], [3.609, 4.543, 0.629], [2.653, 10.314, 10.685], [8.884, 7.668, 1.394], [11.77, 6.104, 13.72], [6.381, 0.022, 9.062], [13.441, 9.234, 5.868], [5.099, 1.154, 2.923], [9.473, 9.316, 12.578], [12.527, 11.643, 2.663], [14.324, 13.453, 0.503], [6.057, 7.007, 6.864], [0.175, 12.268, 8.049], [12.907, 9.699, 14.526], [1.832, 2.947, 11.901], [9.508, 9.012, 8.348], [0.936, 3.822, 5.423], [12.827, 3.391, 7.49], [1.418, 1.46, 2.736], [5.205, 7.756, 13.649], [7.366, 3.998, 4.509], [3.384, 9.825, 6.671], [3.526, 6.995, 10.076], [10.883, 14.841, 11.204], [0.379, 6.711, 13.201], [13.114, 0.162, 5.067], [1.883, 10.445, 3.032], [11.549, 7.531, 2.15], [13.315, 4.108, 3.705], [6.049, 12.357, 13.018], [14.964, 6.839, 5.411], [2.695, 13.117, 10.466], [10.951, 12.031, 6.377], [14.515, 3.572, 0.017], [10.662, 6.346, 5.554], [1.287, 13.065, 3.692], [6.31, 14.217, 4.812], [0.17, 5.724, 9.726], [14.837, 0.534, 9.656], [6.775, 8.444, 4.617], [3.198, 13.009, 5.995], [8.544, 11.497, 3.268], [0.505, 14.938, 13.539], [7.952, 2.932, 8.472], [5.801, 3.874, 12.175], [3.729, 4.057, 5.12], [11.017, 5.94, 10.044], [4.962, 12.621, 8.539], [12.335, 14.919, 8.77], [10.256, 3.858, 4.41], [14.107, 12.538, 11.594], [12.897, 2.575, 11.988]]}}, "structure_relaxed_by_dft": {"cubic_cell_side_angstrom": 15.25, "positions_angstrom": {"S": [[3.618, 13.805, 0.928], [4.989, 10.692, 1.867], [2.506, 11.005, 14.577], [9.012, 1.22, 2.079], [4.536, 0.575, 13.65], [9.556, 3.513, 12.52], [11.32, 2.573, 0.12], [7.545, 6.913, 11.142], [7.946, 3.746, 0.303], [6.473, 9.939, 10.731], [3.918, 3.42, 8.746]], "Sb": [[12.529, 12.316, 13.982], [12.907, 11.262, 9.664], [15.245, 9.619, 12.765], [4.842, 2.192, 6.682], [13.803, 1.479, 2.492], [4.264, 1.547, 11.418], [13.34, 6.228, 8.064], [6.651, 10.312, 0.047], [10.793, 3.034, 10.312], [11.233, 9.618, 4.066], [1.339, 9.561, 8.631], [1.435, 4.957, 1.875], [2.168, 1.924, 14.773], [9.388, 6.913, 14.079], [0.315, 3.075, 8.69], [9.215, 6.322, 8.236], [5.879, 4.708, 9.43], [10.131, 13.768, 4.144], [3.367, 5.625, 12.903], [3.297, 7.034, 6.327], [6.868, 14.246, 0.216], [3.178, 13.448, 13.705], [8.903, 14.223, 8.138], [13.656, 12.79, 5.058]], "Si": [[8.357, 8.89, 10.857], [3.253, 11.72, 1.144], [7.552, 2.807, 2.192], [9.26, 2.046, 0.098], [5.684, 8.054, 11.405], [11.425, 3.674, 13.516]], "Te": [[9.575, 12.85, 10.642], [0.802, 7.473, 0.793], [8.725, 12.152, 1.081], [13.536, 8.709, 10.681], [3.09, 7.615, 3.537], [8.537, 0.364, 13.633], [8.363, 0.571, 5.431], [7.561, 12.008, 7.089], [2.671, 0.463, 7.294], [5.606, 6.888, 2.671], [3.876, 4.497, 0.372], [2.773, 10.564, 10.921], [9.323, 7.673, 1.556], [12.079, 6.077, 14.03], [6.575, 0.321, 9.123], [13.326, 9.362, 5.994], [5.25, 1.817, 2.123], [9.668, 9.508, 12.938], [12.367, 11.832, 2.628], [14.387, 13.71, 0.417], [6.121, 6.898, 6.668], [0.0, 11.967, 8.115], [13.276, 9.749, 14.85], [1.83, 2.903, 12.091], [9.668, 9.079, 8.695], [0.774, 3.708, 5.662], [12.968, 3.407, 7.659], [1.308, 0.877, 2.619], [5.024, 7.9, 13.814], [7.577, 4.255, 4.247], [3.23, 9.858, 6.621], [3.724, 7.114, 10.149], [11.146, 15.035, 11.496], [0.447, 6.656, 13.401], [13.015, 0.291, 5.071], [1.44, 11.405, 2.909], [11.963, 7.472, 2.378], [13.995, 4.052, 3.746], [6.18, 12.411, 13.411], [14.898, 7.077, 5.64], [2.802, 13.294, 10.453], [11.123, 12.304, 6.379], [15.012, 3.397, 0.124], [10.78, 6.356, 5.845], [1.575, 13.827, 4.205], [5.874, 0.042, 4.294], [0.187, 5.633, 9.926], [15.08, 0.328, 9.629], [6.839, 8.492, 4.552], [3.82, 13.344, 6.552], [7.917, 12.024, 3.843], [0.46, 15.076, 13.639], [7.979, 2.892, 8.583], [5.895, 3.792, 12.133], [3.459, 3.891, 4.802], [11.097, 5.87, 10.269], [5.259, 12.771, 8.899], [12.527, 15.019, 9.001], [10.166, 3.756, 5.122], [14.323, 12.476, 11.798], [13.112, 2.571, 12.03]]}}, "structure_as_vasp_had_left_it": {"cubic_cell_side_angstrom": 15.2, "positions_angstrom": {"S": [[3.622, 13.585, 1.054], [5.292, 10.549, 1.723], [2.536, 10.836, 14.632], [8.929, 1.19, 2.038], [4.464, 0.522, 13.758], [9.493, 3.554, 12.461], [11.215, 2.613, 0.129], [7.536, 6.893, 11.062], [7.822, 3.739, 0.333], [6.401, 9.894, 10.64], [3.93, 3.284, 8.814]], "Sb": [[12.407, 12.358, 13.983], [12.782, 11.242, 9.637], [15.151, 9.672, 12.774], [4.859, 2.1, 6.712], [13.822, 1.563, 2.41], [4.264, 1.467, 11.486], [13.27, 6.249, 8.051], [6.88, 10.224, 15.004], [10.727, 3.043, 10.242], [11.244, 9.644, 4.082], [1.316, 9.522, 8.757], [1.373, 4.983, 1.848], [2.118, 1.914, 14.817], [9.346, 6.908, 13.997], [0.281, 3.071, 8.66], [9.151, 6.3, 8.168], [5.871, 4.63, 9.44], [10.225, 13.745, 4.064], [3.394, 5.533, 12.905], [3.265, 7.073, 6.36], [6.874, 14.162, 0.164], [3.156, 13.312, 13.774], [8.819, 14.074, 8.006], [13.743, 12.822, 5.108]], "Si": [[8.304, 8.881, 10.743], [3.437, 11.467, 1.205], [7.461, 2.762, 2.204], [9.162, 2.071, 0.082], [5.668, 8.006, 11.364], [11.36, 3.677, 13.458]], "Te": [[9.478, 12.745, 10.575], [0.879, 7.535, 0.766], [8.902, 12.181, 0.889], [13.475, 8.71, 10.687], [3.029, 7.684, 3.534], [8.427, 0.446, 13.513], [8.431, 0.588, 5.385], [7.363, 11.968, 6.855], [2.553, 0.524, 7.257], [5.577, 6.903, 2.737], [3.896, 4.429, 0.47], [2.773, 10.578, 11.011], [9.278, 7.68, 1.531], [12.046, 6.08, 13.953], [6.41, 0.193, 8.949], [13.352, 9.384, 5.992], [5.167, 1.743, 2.237], [9.678, 9.495, 12.794], [12.542, 11.799, 2.67], [14.331, 13.673, 0.478], [6.105, 6.878, 6.71], [15.196, 11.923, 8.17], [13.127, 9.768, 14.829], [1.85, 2.902, 12.059], [9.59, 9.093, 8.572], [0.75, 3.751, 5.651], [12.884, 3.428, 7.612], [1.37, 1.025, 2.69], [5.083, 7.878, 13.792], [7.514, 4.216, 4.252], [3.371, 9.874, 6.893], [3.677, 7.028, 10.174], [11.008, 14.984, 11.387], [0.465, 6.723, 13.324], [13.051, 0.364, 5.034], [2.032, 10.854, 3.272], [11.929, 7.485, 2.351], [13.916, 4.138, 3.705], [6.149, 12.389, 13.261], [14.901, 7.074, 5.638], [2.782, 13.297, 10.481], [11.051, 12.272, 6.343], [14.925, 3.499, 0.038], [10.727, 6.403, 5.777], [1.359, 13.578, 3.927], [5.924, 15.137, 4.376], [0.15, 5.616, 9.924], [14.98, 0.305, 9.558], [6.801, 8.521, 4.617], [3.37, 13.274, 6.342], [8.022, 12.001, 3.605], [0.473, 15.01, 13.628], [7.977, 2.874, 8.545], [5.888, 3.761, 12.178], [3.458, 3.99, 4.903], [11.048, 5.892, 10.22], [5.099, 12.742, 8.656], [12.413, 15.013, 8.897], [10.177, 3.814, 4.973], [14.17, 12.525, 11.766], [13.031, 2.51, 12.004]]}}, "notes_on_the_results": {"why_null": "Values of youngs_modulus_gpa, bulk_modulus_gpa and shear_modulus_gpa that aren't known to be sound are left out."}, "run_times": ["melt and quench on a learned NEP in LAMMPS, and an anneal on PET-MAD-S 1.6, 6 runs (98 to 102 atoms): 1,076 to 1,202 s each on 4 vCPUs (AMD EPYC).", "r²SCAN+rVV10 relaxation in our DFT code, 5 runs (98 to 102 atoms): 111 to 298 s each on 8 vCPUs (AMD EPYC).", "r²SCAN optical spectrum and HSE06 levels in our DFT code, 5 runs (98 to 102 atoms): 119 to 344 s each on 16 vCPUs (AMD EPYC, Intel Xeon)."]}